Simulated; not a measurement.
{"series": "Al(CH3CH(CH2)CH3)3* → Al(CH3CH(CH2)CH3)2* + CH3CH(CH2)CH3* (CH3CH(CH2)CH3 is isobutyl, C4H9), on the clean faces of conductors", "what_changes": "the face", "about": "These values are gathered from the members' own records, and the series may have further members that aren't given here. A pair of members is compared in the methods that have both. The methods disagree on it if two put it in opposite orders, each by more than any stated margin, and it's otherwise too close to tell if one is within that margin. Signs are counted likewise. A percentage is null where the mean size is within the margin. Agreement between methods doesn't show that they're right.", "quantities": [{"quantity": "the reaction's energy, in eV", "methods_and_checks": ["Plane-wave PAW DFT. rev-vdW-DF2 made the structures and vibrations, from starts that learned potentials proposed, and r²SCAN+rVV10, optB88-vdW and RPBE are single points on those structures. optB88-vdW is close kin to rev-vdW-DF2, so their agreement shows little, and RPBE has no dispersion, so it binds large fragments too weakly. A star marks what is adsorbed. Each fragment is alone in its cell on a clean face, where a film that grows is crowded and rough. Energies are electronic, with no zero-point energy unless they say so. Against 9 binding energies of H, O and small molecules on Ru, Rh and Ir, derived from measurements, the mean absolute error was 0.33 eV (29% of the mean size) in rev-vdW-DF2, 0.49 (43%) in r²SCAN+rVV10, 0.33 (29%) in optB88-vdW and 0.29 (25%) in RPBE. In rev-vdW-DF2, all of them were too strong. RPBE's error is mostly that of NH₃ and two alkanes, which it binds too weakly or not at all. In rev-vdW-DF2, 7 differences between them of over 0.2 eV (0.61 on average) were 25% off, and 100% had the right sign. So rev-vdW-DF2 missed our pass mark (0.2 eV and 25%, with differences under 50% off and 85% right in sign). Trends between faces are barely tested. No measured case had a halogen, a precursor or a large ligand, or was on Mo or a compound. In all 26 whole reactions that were checked against tabulated enthalpies (of metal halides, carbonyls and RuO₄), all four methods put the way from the gaseous precursor to the film too far uphill, by a mean 1.6 to 1.9 eV a molecule (47% to 57% of the mean size). Their spread doesn't show this error, and how it's shared among the steps is unknown."], "members": [{"member": "Al₃Sc(111)", "rev-vdW-DF2": -0.43, "r²SCAN+rVV10": -0.48, "optB88-vdW": -0.35, "RPBE": -0.51}, {"member": "Al₃Ta(110)", "rev-vdW-DF2": -0.28, "r²SCAN+rVV10": -0.19, "optB88-vdW": -0.27, "RPBE": -0.38}, {"member": "Al₃Ti(110)", "rev-vdW-DF2": -0.36, "r²SCAN+rVV10": -0.34, "optB88-vdW": -0.33, "RPBE": -0.72}, {"member": "CoAl(110)", "rev-vdW-DF2": -0.83, "r²SCAN+rVV10": -0.94, "optB88-vdW": -0.76, "RPBE": -0.82}, {"member": "IrAl(110)", "rev-vdW-DF2": -1.04, "r²SCAN+rVV10": -1.13, "optB88-vdW": -0.95, "RPBE": -1.08}, {"member": "NiAl(100)", "rev-vdW-DF2": -0.98, "r²SCAN+rVV10": -1.02, "optB88-vdW": -0.91, "RPBE": -1.28}, {"member": "NiAl(110)", "rev-vdW-DF2": -0.3, "r²SCAN+rVV10": -0.39, "optB88-vdW": -0.25, "RPBE": -0.35}, {"member": "Ni₂Al₃(10-11)", "rev-vdW-DF2": -0.86, "r²SCAN+rVV10": -0.91, "optB88-vdW": -0.84, "RPBE": -1.04}, {"member": "RhAl(110)", "rev-vdW-DF2": -0.66, "r²SCAN+rVV10": -0.63, "optB88-vdW": -0.67, "RPBE": -0.79}, {"member": "RuAl(100)", "rev-vdW-DF2": 0.1, "r²SCAN+rVV10": 0.26, "optB88-vdW": 0.06, "RPBE": -0.19}, {"member": "RuAl(110)", "rev-vdW-DF2": -0.38, "r²SCAN+rVV10": -0.48, "optB88-vdW": -0.22, "RPBE": -0.51}, {"member": "γ-TiAl(110)", "rev-vdW-DF2": -0.36, "r²SCAN+rVV10": -0.27, "optB88-vdW": -0.35, "RPBE": -0.57}, {"member": "η₂-CuAl(001)", "note": "Al(CH3CH(CH2)CH3)3* has a pose 0.20 eV lower in rev-vdW-DF2 that counts as broken, though its Al–C distance is only 2.77 Å, so its energy depends on where a bond is taken to end.", "rev-vdW-DF2": -0.54, "r²SCAN+rVV10": -0.46, "optB88-vdW": -0.51, "RPBE": -0.46}, {"member": "θ-CuAl₂(001)", "rev-vdW-DF2": -0.23, "r²SCAN+rVV10": -0.08, "optB88-vdW": -0.27, "RPBE": -0.52}, {"member": "θ-CuAl₂(101)", "note": "Al(CH3CH(CH2)CH3)3* is taken as it lands from the gas, with no full bond from its Al to the slab. A form with one may be much lower, and may be the one in which it lands on another face.", "rev-vdW-DF2": -0.6, "r²SCAN+rVV10": -0.83, "optB88-vdW": -0.55, "RPBE": -0.77}]}, {"quantity": "the barrier, as the rise from the reactants to the highest of them, the top and the products, in eV"}]}